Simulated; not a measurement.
{"formula": "SnV2O7", "space_group": "Pa-3", "property": "vacancy", "of": {"defect": "V vacancy", "charge": 0}, "method": {"name": "r²SCAN supercell, relaxed in a fixed cell", "program": "dft", "known_error": "In 25 pure metals the vacancy's energy was 0.3 eV from the measured one on average and up to 1.1 eV off, and five vacancies other than O's in compounds with a gap were 0.2 to 1.1 eV too low; no alloy or metallic compound was checked, and of magnetic compounds only two oxides, whose O vacancies were 0.3 and 0.9 eV too high."}, "notes": ["It is in a supercell of 80 atoms that repeats every 12.4 Å.", "In the compound the chemical potential of V is at most its element's, and wherever it is lower, the vacancy costs less by as much.", "Only the neutral defect was calculated, though in a crystal with a gap a charged one may cost less.", "The values leave out spin–orbit coupling.", "The remaining notes are on the crystal's structure and ground state.", "In our tests on thirteen oxides of pentavalent V, the gap in r²SCAN was from 13% narrower than the measured one to 30% wider, and more often wider."], "structure": {"cell": {"a": 8.77}, "sites": [["Sn", "4a", 0, 0, 0], ["V", "8c", 0.3839, 0.3839, 0.3839], ["O", "4b", 0.5, 0.5, 0.5], ["O", "24d", 0.0616, 0.7011, 0.4033]], "relaxed_in": "r²SCAN", "starting_structure": "a calculated one from the Materials Project"}, "values": {"formation_energy_with_its_atom_put_in_its_element_eV": 12.07, "the_same_with_no_atom_moved_eV": 17.24, "element_as": "bcc V (space group Im-3m)", "change_of_net_moment_muB": 1.0}, "ground_state": {"method": "r²SCAN", "program": "dft", "energy_above_hull_meV_per_atom": 0, "magnetic_order": "none"}, "notes_on_the_results": {"notes": ["Relaxing moves the nearest atoms: 4 O by between 0.29 Å inwards and 0.44 Å outwards. That counts only the distance from the site, and the whole move is up to 2.38 Å. The distances that shorten by 0.4 Å or more, to under 3.6 Å, are 2 O–O from 2.75 to 1.34 Å, 1 O–Sn from 4.44 to 2.19 Å, 1 O–Sn from 4.44 to 3.00 Å, 1 O–O from 2.75 to 2.19 Å, 1 O–O from 4.47 to 2.83 Å, 2 O–O from 4.18 to 2.93 Å and 4 more, which may include new bonds.", "The crystal's gap in r²SCAN is 3.17 eV, and the vacancy leaves 7.0 electrons in it, about 0.6 eV above the valence band, and 1.0 empty states in it, about 2.6 eV above the valence band.", "The vacancy is set against the supercell relaxed without it, which lies 0.04 eV under the undistorted crystal. A learned potential (PET-OMat) gave DFT its first guess. It also pushed the atoms around this vacancy to look for other minima, and the lowest that it reached in that way led DFT to the form that counts. Such a search can miss a still lower one. Five further starting structures for DFT had a new bond or two between the vacancy's anions, or one anion moved into the empty site. Those gave no clearly lower form. Also relaxed: the same site from a starting structure with bonded anions, 1.44 eV higher (its largest move is O's 2.40 Å, its shortest new contact is O–O at 1.30 Å and its highest filled level lies about 1.9 eV above the valence band); the same site from a starting structure with an anion in the empty site, 1.48 eV higher (its largest move is O's 2.84 Å, its shortest new contact is O–O at 1.35 Å and its highest filled level lies about 1.0 eV above the valence band); the same site from a starting structure with bonded anions, 1.70 eV higher (its largest move is O's 2.15 Å, its shortest new contact is O–O at 1.37 Å and its highest filled level lies about 1.6 eV above the valence band); the same site from the undistorted crystal, 4.69 eV higher."]}, "run_times": {"this_property": ["The learned potential PET-OMat, relaxations of a supercell with a vacancy (79 atoms, 1 defect position): 4.3 min on 16 vCPUs (Intel Xeon).", "r²SCAN relaxation in a fixed cell, 15 runs (2×2×2 k-mesh): from 49 s (79 atoms, spin-polarised, 3 steps) to 4.6 min (79 atoms, 19 steps) on 16 vCPUs (AMD EPYC), summing to 33 min.", "r²SCAN single point, 16 runs: from 26 s to 4.2 min (both of those: 79 atoms, 2×2×2 k-mesh, spin-polarised) on 16 vCPUs, summing to 17 min.", "r²SCAN single point, 2 runs (40 atoms): 14 s (32 k-points) and 15 s (16 k-points) on 4 vCPUs.", "Together these used 15 vCPU-hours.", "Its runs, timed or not, include those on the perfect crystal, but not any shared ones behind its element's energy."]}}